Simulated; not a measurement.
{"formula": "Sr", "space_group": "Fm-3m", "property": "sound speeds, the Debye temperature, and rough estimates of the thermal conductivity", "method": {"name": "Christoffel's equation for sound, starting from the crystal as relaxed in optB88-vdW", "program": "VASP 6.6.1", "run_in": "optB88-vdW", "by_quantity": ["Debye temperature, longitudinal speed of sound, transverse speed of sound: optB88-vdW, from the elastic constants"], "in_general": "The elastic constants, from strained cells in the ground state's own method, give the speeds and the Debye temperature. Cahill's model gives the conductivity of a glass, and Slack's formula a rough one for the crystal, with no scattering calculated and the anharmonicity guessed from Poisson's ratio. In our test on 51 measured crystals, with r²SCAN's elastic constants, Slack's was typically off by a factor of 2.6, either way. The ground state's own program gives the stresses. Our own scripts fit the elastic constants to them, and apply the published formulas."}, "values": {"longitudinal_sound_speed_of_a_polycrystal_in_km/s": 2.85, "shear_sound_speed_of_a_polycrystal_in_km/s": 1.62, "Debye_mean_of_the_sound_speeds_in_km/s": 1.66, "highest_sound_speed_in_any_direction_in_km/s": 3.46, "lowest_sound_speed_in_any_direction_in_km/s": 0.88, "acoustic_impedance_of_a_polycrystal_in_MRayl": 8.0, "Debye_temperature_from_the_elastic_constants_in_K": 133, "least_lattice_thermal_conductivity_at_300_K_by_Cahill's_model_in_W/(m_K)": 0.24, "lattice_thermal_conductivity_at_300_K_by_Slack's_formula_in_W/(m_K)": null}, "structure": {"cell": {"a": 5.925}, "sites": [["Sr", "4a", 0, 0, 0]], "relaxed_in": "optB88-vdW", "starting_structure": "a measured one from the Crystallography Open Database"}, "notes_on_the_results": {"notes": ["Sound, from the elastic constants by VASP's optB88-vdW: in a polycrystal 2.85 km/s lengthwise and 1.62 in shear, from a bulk modulus of 12.8 GPa, a shear modulus of 7.4 GPa and a density of 2.80 g/cm³. Its acoustic impedance is 8.0 MRayl.", "The three waves' speeds in km/s are 2.37, 2.36 and 2.36 along a. Over all directions they range from 0.88 to 3.46.", "Debye temperature: 133 K, from a mean speed of 1.66 km/s, which is over the single crystal's directions and weights the slowest waves most.", "Cahill's model gives 0.24 W/(m K) at 300 K for the conductivity that its lattice would have as a glass, which is roughly the least that it could have.", "In optB88-vdW it is a metal, whose electrons carry and scatter heat, so Slack's estimate is left out."]}, "run_times": {"this_calculation": ["The learned potential PET-OMat, finite-difference Hessian to precondition DFT's relaxation, 2 runs (1 atom): 1 to 2 s each on 4 vCPUs (Intel Xeon).", "VASP, optB88-vdW relaxation in a fixed cell for the elastic constants, 2 runs (1 atom, 20×20×20 k-mesh, 1 step): 97 s to 1.9 min each on 16 vCPUs.", "Together these used 56 vCPU-minutes."]}}